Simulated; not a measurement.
{"formula": "CuRe2O8", "space_group": "P-1", "property": "refractive index and optical absorption", "method": {"name": "r²SCAN+rVV10 by independent particles, moved to HSE06's gap, without excitons, local fields, phonons or spin–orbit coupling", "program": "dft", "known_error": "We have no test on magnets, and in our tests on 54 other crystals with direct gaps over 1.2 eV, it missed the refractive index measured below the gap by 3% on average."}, "notes": ["The onsets share the error of HSE06's gap. In our tests on nine magnetic oxides of copper, HSE06's gap was always wider than the measured one, by 1.4 eV on average.", "Coordinates of k are in the reciprocal axes of the conventional cell.", "The remaining notes are on the crystal's structure and ground state.", "Without a U, the gap in r²SCAN+rVV10 of a compound with moments on an open d shell can be several times too narrow.", "r²SCAN+rVV10 can choose the wrong magnetic order, or give one to a crystal that really has none."], "caution": "Some of these results are doubtful; see the notes after them.", "values": {"refractive_index_at_long_wavelengths": 1.91, "electronic_permittivity": 3.65, "refractive_index_at_589_nm": 1.95, "refractive_index_at_589_nm_by_polarisation": {"at 58° from a": 1.93, "at 35° from a": 1.95, "at 43° from c": 1.96}, "birefringence_at_long_wavelengths": 0.034, "birefringence_at_589_nm": 0.036, "abbe_number": 35, "onset_of_direct_absorption_at_1_per_μm_eV": 3.78, "onset_above_band_gap_eV": 0.08, "onset_of_direct_absorption_at_10_per_μm_eV": 5.45, "direct_absorption_at_589_nm_per_μm": 0, "efficiency_of_an_ideal_solar_cell_0.5_μm_thick_by_direct_absorption_percent": 0.3}, "structure": {"cell": {"a": 5.15, "b": 5.206, "c": 6.944, "alpha": 91.59, "beta": 92.23, "gamma": 116.89}, "sites": [["Cu", "1a", 0, 0, 0], ["Re", "2i", 0.3341, 0.6723, 0.744], ["O", "2i", 0.0458, 0.7186, 0.8368], ["O", "2i", 0.3032, 0.3443, 0.8105], ["O", "2i", 0.3161, 0.676, 0.4989], ["O", "2i", 0.3325, 0.0504, 0.165]], "relaxed_in": "r²SCAN+rVV10", "starting_structure": "a calculated one, made by putting other elements into a structure from the Materials Project or the Crystallography Open Database and relaxing it with the learned potential PET-OMat"}, "ground_state": {"method": "r²SCAN+rVV10", "program": "dft", "energy_above_hull_meV_per_atom": 0, "magnetic_order": "ferromagnetic", "kind_of_order_is_decided_in_this_method": false}, "notes_on_the_results": {"notes": ["Every transition is moved up by 2.61 eV, which makes the least direct gap 3.73 eV, as in HSE06. The band gap in HSE06 is 3.70 eV, and without phonons nothing is absorbed between the two.", "The transition across r²SCAN+rVV10's least direct gap, at the zone-boundary point k = (0, 0.5, −0.5), is forbidden or nearly so: its Kane energy 2|p|²/m is under 0.01 eV. The first transition at that point whose mean Kane energy is 1 eV or more lies 2.89 eV higher.", "Some polarisation reaches 1 per μm at 3.75 eV, but from 4.08 to 4.69 eV none does, and only at 4.76 eV do they all. The first polarisation lies at 13° from b and the last at 44° from c, 86° apart. In between, the strongest absorption falls back to 0.00 per μm, at 4.21 eV.", "Up to 11 eV, the mean ε₂, smoothed by 0.1 eV, has peaks of 0.22 at 3.9 eV, 3.7 at 6.9 eV, 5.9 at 7.9 eV and 5.3 at 9.9 eV.", "The shift exceeds the gap that it corrects, so the strength of the absorption near the edge is uncertain. Where that absorption is strong, the index is uncertain too, even at long wavelengths. In a magnet one shift for all transitions is crude, and those within an ion's own shell, which colour many such crystals, are missing. Local fields would lower the index and the absorption most for light polarised perpendicular to its layers. In our tests on four layered semiconductors, that index less the one within the layers was 0.2 to 0.6 too high, so a large birefringence may be half the real one, and a small one many times too small or of the wrong sign. If p, d or f levels of Re form a band edge, spin–orbit coupling mixes them, which can brighten a weak or forbidden transition, though not one that parity forbids, and can shrink the spread between polarisations.", "A weaker band lies below the main absorption, and the onset at 1 per μm may be either's.", "The remaining notes are on the crystal's structure and ground state.", "The crystal's relaxation began in space group P-3 with 11 atoms in the primitive cell, and didn't keep that symmetry.", "The magnetic order is undecided, since the lowest states are too close to rank with confidence."]}, "run_times": {"this_property": ["HSE06 single point with band energies (11 atoms, 48 k-points, bands at 5 k-points, spin-polarised): 22 s on 16 vCPUs (AMD EPYC).", "r²SCAN+rVV10 single point with independent-particle optics (11 atoms, 245 k-points, 95 bands, k·p interpolation between the k-points, spin-polarised): 47 s on 16 vCPUs (AMD EPYC).", "r²SCAN+rVV10 single point with independent-particle optics (11 atoms, 245 k-points, 1 k-point for the optics, 25 empty bands, spin-polarised): 31 s on 16 vCPUs (AMD EPYC).", "Together these used 27 vCPU-minutes."]}}